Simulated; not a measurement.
{"formula": "Cs2MgH4", "space_group": "I4/mmm", "property": "Seebeck coefficient against doping and temperature", "of": {"carriers": "holes"}, "method": {"name": "Boltzmann equation at a constant relaxation time, on r²SCAN's bands with spin–orbit coupling", "program": "The DFT code and BoltzTraP2 26.3.1", "known_error": "In our only tests with gaps over 1 eV in r²SCAN, on three oxides and TiCoSb, whose gaps reach 2.2 eV, it fell short of all 14 measured coefficients, typically by a third."}, "notes": ["BoltzTraP2 interpolated the bands from 261 k-points that symmetry leaves distinct, and misses further points near the edges by about 1 meV.", "Each mass is that of one parabolic band with as many holes and the same conductivity or Seebeck coefficient.", "The values without an axis are for grains of all orientations side by side.", "While one sign of carrier conducts, the coefficient depends on how the relaxation time changes with energy, and not on its length. The second set of values has scattering in proportion to the density of states, which in doped crystals missed measurements by more, nearly always falling short, and sometimes had the wrong sign.", "Doping only moves the Fermi level in the static crystal's bands, which is crude at 10²¹ per cm³. Phonon drag and polarons are left out, and whether the crystal can be so doped or so heated isn't calculated.", "The remaining notes are on the crystal's structure and ground state.", "The measured crystal that matches it was made under high pressure, and may be only metastable at normal pressure.", "The gap in r²SCAN is typically 20 to 30% too narrow, by our tests."], "caution": "Some of these results are doubtful; see the notes after them.", "values": {"net_doping_per_cm3": [1e+18, 1e+19, 1e+20, 1e+21], "seebeck_coefficient_microvolt_per_K": {"300 K": [667, 470, 276, 108], "600 K": [747, 549, 351, 158], "900 K": [782, 583, 385, 188]}, "seebeck_coefficient_with_scattering_by_density_of_states_microvolt_per_K": {"300 K": [602, 404, 215, 89], "600 K": [712, 513, 318, 143], "900 K": [761, 563, 365, 175]}, "seebeck_coefficient_by_axis_microvolt_per_K": {"a": {"300 K": [667, 469, 276, 109], "600 K": [751, 553, 356, 165], "900 K": [791, 593, 395, 199]}, "c": {"300 K": [669, 471, 277, 106], "600 K": [740, 541, 343, 146], "900 K": [764, 566, 367, 166]}}, "conductivity_over_relaxation_time_1e18_per_ohm_m_s": {"300 K": [0.023, 0.23, 2.2, 20], "600 K": [0.02, 0.2, 2.0, 19], "900 K": [0.018, 0.18, 1.8, 17]}, "conductivity_over_relaxation_time_by_axis_1e18_per_ohm_m_s": {"a": {"300 K": [0.021, 0.21, 2.1, 19], "600 K": [0.019, 0.19, 1.9, 18], "900 K": [0.018, 0.18, 1.8, 17]}, "c": {"300 K": [0.026, 0.26, 2.5, 23], "600 K": [0.022, 0.22, 2.2, 20], "900 K": [0.019, 0.19, 1.9, 17]}}, "fermi_level_below_the_valence_band_top_eV": {"300 K": [-0.13, -0.07, -0.01, 0.08], "600 K": [-0.33, -0.21, -0.09, 0.06], "900 K": [-0.54, -0.36, -0.18, 0.02]}, "conductivity_mass_in_electron_masses": {"300 K": [1.2, 1.2, 1.3, 1.4], "600 K": [1.4, 1.4, 1.4, 1.5], "900 K": [1.6, 1.6, 1.6, 1.7]}, "seebeck_mass_in_electron_masses": {"300 K": [3.9, 3.9, 3.9, 3.9], "600 K": [3.6, 3.6, 3.5, 3.3], "900 K": [3.1, 3.1, 3.1, 2.9]}, "highest_power_factor_over_relaxation_time_1e10_W_per_m_K2_s": {"300 K": 26, "600 K": 47, "900 K": 60}, "doping_at_that_power_factor_per_cm3": {"300 K": 6e+20, "600 K": 8e+20, "900 K": 1e+21}, "seebeck_coefficient_at_that_power_factor_microvolt_per_K": {"300 K": 144, "600 K": 174, "900 K": 188}, "gap_of_these_bands_eV": 3.53}, "structure": {"cell": {"a": 4.291, "c": 14.844}, "sites": [["Cs", "4e", 0, 0, 0.3535], ["Mg", "2a", 0, 0, 0], ["H", "4c", 0, 0.5, 0], ["H", "4e", 0, 0, 0.1305]], "relaxed_in": "r²SCAN", "starting_structure": "a measured one, of the deuterated compound, from the Crystallography Open Database"}, "ground_state": {"method": "r²SCAN", "program": "dft", "energy_above_hull_meV_per_atom": 6, "magnetic_order": "none"}, "notes_on_the_results": {"notes": ["The bands have a gap of 3.53 eV, against a gap of 3.53 eV without spin–orbit coupling.", "Within 0.3 eV of their top, the valence bands have maxima at a point near k = (0.34, 0, 0.01) (4 valleys) and at Γ (one valley, 0.25 eV lower). Here k is in the reciprocal axes of the conventional cell. Valleys with a barrier of under 15 meV between them count as one.", "The highest power factor is sought among the dopings of 10¹⁷ to 10²¹ per cm³ that give the coefficient the carriers' own sign, and leave the Fermi level within 0.5 eV of the gap. At 900 K it is still rising at one of those limits."]}, "run_times": {"this_property": ["r²SCAN+SOC single point with band energies, 3 runs (7 atoms, 64 k-points): from 8 s (bands at 38 k-points) to 24 s (bands at 123 k-points) on 16 vCPUs (Intel Xeon), summing to 43 s.", "BoltzTraP2, band interpolation and Boltzmann transport (7 atoms, 5 bands, 261 irreducible k-points): 6 s on 4 vCPUs (AMD EPYC).", "BoltzTraP2, band interpolation and search for valleys (7 atoms, 5 bands, 261 irreducible k-points): 4 s on 4 vCPUs (AMD EPYC).", "Together these used 12 vCPU-minutes."]}}